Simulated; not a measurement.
{"formula": "CaCo2P2", "space_group": "I4/mmm", "property": "surface energy and work function", "of": {"face": "(0 0 1)", "termination": "half a plane of Ca, with P at 1.28 Å beneath it as cut"}, "method": {"name": "r²SCAN on a slab", "program": "dft", "known_error": "In our r²SCAN tests on four faces of Fe and Ni, work functions were 0.25 to 1.0 eV too low, and Fe's mean surface energy matched measurement; other magnets' are untested."}, "notes": ["Those differ slightly, which adds to the error of any difference between the runs, and can by itself fail a check.", "The slab was started in the crystal's magnetic order, and no other was tried at the face.", "The surface stress is rough: in our test on one face of a metal, it went from 0.8 to 1.9 N/m with the mesh and the thickness.", "The moments are sizes, for each element's outermost atoms, however deep those lie. Each is within a sphere whose radius is about 0.4 of its atom's shortest bond, so a change in that bond at the face changes the value by that alone.", "The cut leaves half of one plane on each side, and a face that ends in a whole plane can have very different values.", "The cut breaks 27.1 Ca–P (3.00 Å) and 6.8 P–P (2.55 Å) bonds per nm², for the two new faces together.", "The slab is bare and stoichiometric. A learned potential (PET-OMat) chose its cut and starting positions, from which r²SCAN relaxed it. A reconstruction may have been missed, and no other thickness was tried.", "The remaining notes are on the crystal's structure and ground state.", "r²SCAN can give a metal moments that are too large, or that the real one lacks, and can choose the wrong order."], "values": {"surface_energy_J_per_m2": 1.07, "work_function_eV": 1.71, "tensile_surface_stress_averaged_over_directions_N_per_m": 1.8, "outer_atoms_move_out_from_slab_middle_A": {"Ca": -0.11}, "moment_within_spheres_of_topmost_atoms_μB": {"Co": 0.7}, "their_moment_within_spheres_in_the_crystal_μB": {"Co": 0.73}}, "structure": {"cell": {"a": 3.84, "c": 9.527}, "sites": [["Ca", "2a", 0, 0, 0], ["Co", "4d", 0, 0.5, 0.25], ["P", "4e", 0, 0, 0.366]], "relaxed_in": "r²SCAN", "starting_structure": "a calculated one from the Materials Project", "slab": {"atoms": 30, "thickness_A": 14.3, "surface_cell": {"a": 5.43, "b": 5.43, "gamma": 90.0}}}, "ground_state": {"method": "r²SCAN", "program": "dft", "energy_above_hull_meV_per_atom": 0, "magnetic_order": "ferromagnetic"}, "notes_on_the_results": {"notes": ["Another cut of this face gives 1.13 J/m², as the mean of its two sides."]}, "run_times": {"this_property": ["The learned potential PET-OMat, first guess at the structure, which DFT may not use (5 atoms): 8 s on 4 vCPUs (Intel Xeon).", "The learned potential PET-OMat, screening and relaxations of candidate slabs, 3 runs (at most 96 atoms): from 30 s (1 face) to 2.2 min (12 faces) on 16 vCPUs (AMD EPYC), summing to 3.3 min.", "r²SCAN relaxation in a fixed cell, 4 runs (spin-polarised, cell with vacuum, 4 steps): from 14 s to 46 s (both of those: 15 atoms, 100 k-points) on 16 vCPUs, summing to 2.1 min.", "r²SCAN single point, 4 runs (spin-polarised): from 64 s (15 atoms, 225 k-points, cell with vacuum) to 2.7 min (5 atoms, 4,275 k-points) on 4 vCPUs, summing to 6.2 min.", "r²SCAN single point, 4 runs (spin-polarised): from 21 s (10 atoms, 1,400 k-points) to 2.5 min (30 atoms, 100 k-points, cell with vacuum) on 16 vCPUs, summing to 5.4 min.", "r²SCAN relaxation in a fixed cell (25 atoms, 50 k-points, spin-polarised, cell with vacuum, 5 steps): 11 min on 16 vCPUs (Intel Xeon).", "Together these used 6.1 vCPU-hours.", "These runs were for 4 cuts of its faces together."]}}